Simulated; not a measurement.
{"formula": "Ba2Rh2Sn", "space_group": "C2/c", "property": "electric field gradients and quadrupole couplings", "method": {"name": "r²SCAN", "program": "dft", "known_error": "In our tests on 74 crystals, 83 quadrupole couplings of various elements lay typically 10% from the measured ones, and within 25% four times in five, though small ones can be far off."}, "notes": ["The gradients are for atoms at rest. Vzz is the tensor's principal value of largest size. A coupling is the size of eQVzz/h, for the isotope's tabulated quadrupole moment Q (Stone, IAEA, INDC(NDS)-0833, 2021).", "Spin–orbit coupling is left out, which can move the gradients at and beside Sn. In our tests it moved some heavy elements' by next to nothing, and Bi's in Bi₂Se₃ by over half."], "caution": "Some of these results are doubtful; see the notes after them.", "structure": {"cell": {"a": 10.45, "b": 6.409, "c": 8.149, "beta": 102.12}, "sites": [["Ba", "8f", 0.1451, 0.1336, 0.1435], ["Rh", "8f", 0.1394, 0.3593, 0.5013], ["Sn", "4e", 0, 0.6017, 0.25]], "relaxed_in": "r²SCAN", "starting_structure": "a calculated one from the Open Quantum Materials Database"}, "values": {"sites": {"Ba": {"Vzz_1e21_V_per_m2": -13.4, "asymmetry": 0.88, "Vzz_axis": "at 35° to its shortest bond (to Rh)", "isotope": "137Ba", "quadrupole_coupling_size_MHz": 76.4, "highest_NQR_line_MHz": 42.8}, "Rh": {"Vzz_1e21_V_per_m2": -3.44, "asymmetry": 0.71}, "Sn": {"Vzz_1e21_V_per_m2": -4.4, "asymmetry": 0.44}}}, "ground_state": {"method": "r²SCAN", "program": "dft", "energy_above_hull_meV_per_atom": 0, "magnetic_order": "none"}, "notes_on_the_results": {"notes": ["At Rh and Sn, a coarser mesh of k-points may change the gradient by up to a quarter, or by 0.04 × 10²¹ V/m² where it is small.", "Where the asymmetry is near 1, Vzz's sign and axis say little."]}, "run_times": {"this_property": ["r²SCAN single point with electric field gradients, 2 runs (10 atoms): 20 s (702 k-points) and 31 s (1,568 k-points) on 16 vCPUs (AMD EPYC)."]}}